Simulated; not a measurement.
{"material": "I4/mmm WSi₂(001) on P-62m Pt₂Ge(10-10)", "family": "joints between two conductors", "design": {"substrate": "Pt2Ge", "film": "WSi2", "fit": 1}, "method": "One abrupt interface between two stoichiometric slabs in vacuum, at 0 K, with the film strained to the substrate. Indices are on the axes of each space group's standard setting. Each crystal was relaxed beforehand in r²SCAN+rVV10 in VASP. The learned potential PET-MAD ranked its faces and endings, and with D3 chose the arrangement, and but for magnetic metals and some other magnets set the film's thinning and inner displacements and each slab's far face, which DFT holds as they are. r²SCAN+rVV10 in our DFT code (PAW, 480 eV, dipole correction) relaxed up to 6 Å on each side of the interface, and the same atoms of each slab alone, for up to three pairs of endings. The values are those of the pair with the highest work of separation less the cost of its two cuts, which is the potential's less what the bare slabs gain in DFT.", "check_against_measurements": {"summary": "The works were compared with published values for 30 pairs. The 6 pairs of solid elements, whose values rest on estimated surface energies, were 0.27 J/m² off (root mean square), but the 24 of a metal on a carbide, nitride or boride, mostly measured as liquid drops and then raised by 28% (the median by which the solid metals' calculated surface energies exceed their liquids' measured surface tensions), were 1.3 J/m² too high on average, and their differences hardly beat predicting none (1.15 against 1.26 J/m²). The work functions of 41 faces, nearly all of elements, were 0.31 eV off, and 0.11 eV too low on average. Works between other compounds, and the distance, are unchecked. About a fifth of the library was added after this comparison: most of its magnets, ordered alloys and semimetals, every crystal of over 24 atoms, and those with Pr, Nd or a noble gas.", "properties": {"work of separation": {"bar": "missed, with an error in a change of 1.18 J/m², against a bar of 0.45 and 1.44 for predicting no change", "least_change_taken_as_resolved": "1.45 J/m²"}, "contact potential": {"bar": "missed, with an error in a change of 0.41 eV, against a bar of 0.30 and 0.82 for predicting no change", "least_change_taken_as_resolved": "0.45 eV"}}}, "warnings": ["Nothing tests how far the two crystals would react in time, or whether this interface could be grown. Other faces, endings or oxygen contents can give very different values."], "caution": "Some of these results are doubtful; see the notes after them.", "substrate": {"formula": "Pt2Ge", "space_group": "P-62m", "lattice_lengths_A": [6.712, 6.712, 3.548], "face": "(10-10)", "cells_in_the_ending": 1, "outer_planes_before_relaxing": "PtGe, Pt at 0.6 Å, Pt₂Ge at 2.2 Å", "on_the_relaxed_bare_face": "each element's outermost atom lies at a depth of 0.0 Å for Ge and 0.1 Å for Pt", "bare_work_function_eV": 5.1}, "film": {"formula": "WSi2", "space_group": "I4/mmm", "lattice_lengths_A": [3.204, 3.204, 7.795], "face": "(001)", "cells_in_the_ending": 1, "outer_planes_before_relaxing": "Si, W at 1.3 Å, Si at 2.6 Å", "on_the_relaxed_bare_face": "each element's outermost atom lies at a depth of 0.0 Å for Si and 1.2 Å for W", "note": "The lattice lengths are the unstrained crystal's, and the bare levels the strained film's.", "bare_work_function_eV": 4.57}, "fit": "9 cells of WSi₂(001) on 4 of Pt₂Ge(10-10), with [010] along [1-216], in 95.3 Å² and 153 atoms; the film is strained by +4.4% and −1.2% in the plane and −0.3% along its normal", "values": {"work_of_separation_J_per_m2": 3.65, "shortest_distance_across_A": 2.24, "contact_potential_eV": -0.53}, "standard_errors": {}, "definitions": {"work_of_separation_J_per_m2": "The energy to part the interface into two relaxed slabs, with the film still strained.", "shortest_distance_across_A": "The shortest distance between an atom of the substrate and one of the film.", "contact_potential_eV": "The film's work function less the substrate's, on the bare faces that join."}, "search": ["the learned potential PET-MAD, with D3's dispersion, relaxed 32 placings, and has a work of separation of 3.73 J/m² for this one", "Pt₂Ge ends, before relaxing and in one cell of its face, in PtGe, Pt at 0.6 Å, Pt₂Ge at 2.2 Å", "WSi₂ ends, before relaxing and in one cell of its face, in Si, W at 1.3 Å, Si at 2.6 Å"], "other_endings": [], "bonding": "shortest distance across 2.24 Å (Si–Pt, the film's atom first); contacts within 1.17 times their covalent radii and 0.7 Å of both atoms' shortest: Si–Pt 17.8 per nm² at 2.24–2.87 Å, Si–Ge 3.1 per nm² at 2.53–2.64 Å, W–Pt 4.2 per nm² at 2.97–3.12 Å", "structure": {"cell_A": [[7.096, 6.712, 0.0], [-7.096, 6.712, 0.0], [0.0, 0.0, 35.84]], "symbols": "Pt Ge Pt Pt Pt Ge Pt Ge Pt Pt Ge Pt Pt Pt Ge Pt Ge Pt Pt Ge Pt Pt Pt Ge Pt Ge Pt Pt Ge Pt Pt Pt Ge Pt Ge Pt Pt Ge Pt Pt Pt Ge Pt Ge Pt Pt Ge Pt Pt Pt Ge Pt Ge Pt Pt Ge Pt Pt Pt Ge Pt Ge Pt Pt Ge Pt Pt Pt Ge Pt Ge Pt Si W Si Si W Si Si W Si Si W Si Si W Si Si W Si Si W Si Si W Si Si W Si Si W Si Si W Si Si W Si Si W Si Si W Si Si W Si Si W Si Si W Si Si W Si Si W Si Si W Si Si W Si Si W Si Si W Si Si W Si Si W Si Si W Si Si W Si", "substrate_atoms": 72, "positions_from_the_learned_potential_A": [[-3.58, 8.22, 6.93], [5.29, 6.39, 6.91], [-1.81, 10.53, 7.27], [3.51, 5.72, 8.61], [-1.81, 8.0, 9.06], [-3.58, 9.92, 8.88], [-1.81, 10.95, 10.51], [-1.7, 6.58, 10.94], [-3.57, 8.77, 11.15], [3.6, 5.52, 12.38], [-1.86, 9.98, 12.72], [-1.82, 7.54, 13.2], [-3.58, 9.24, 14.58], [-1.65, 11.63, 14.59], [-3.5, 6.64, 14.94], [-0.1, 8.05, 17.13], [-1.8, 9.74, 16.24], [4.45, 5.19, 17.23], [-0.04, 1.51, 6.93], [1.74, 6.39, 6.91], [1.74, 3.82, 7.27], [-0.04, 5.72, 8.61], [-5.36, 8.0, 9.06], [-0.03, 3.21, 8.88], [1.74, 4.24, 10.51], [-5.24, 6.58, 10.94], [-0.02, 2.06, 11.15], [0.01, 5.5, 12.37], [1.55, 3.28, 12.77], [-5.31, 7.56, 13.17], [0.36, 2.49, 14.99], [1.76, 5.08, 14.53], [-6.96, 6.64, 14.91], [-4.32, 8.09, 17.09], [2.25, 3.69, 16.45], [0.15, 4.89, 17.02], [-0.04, 8.22, 6.93], [-5.36, 6.39, 6.91], [1.74, 10.53, 7.27], [-0.04, 12.43, 8.61], [1.74, 8.0, 9.06], [-0.03, 9.92, 8.88], [1.74, 10.95, 10.51], [1.85, 6.58, 10.94], [-0.02, 8.77, 11.15], [0.04, 12.18, 12.36], [1.81, 10.0, 12.73], [1.85, 7.61, 13.19], [0.02, 9.28, 14.49], [1.86, 11.59, 14.62], [-0.08, 6.72, 14.86], [2.61, 7.32, 17.01], [1.73, 9.7, 16.3], [-5.25, 5.26, 17.37], [3.51, 8.22, 6.93], [-1.81, 6.39, 6.91], [-1.81, 3.82, 7.27], [-3.59, 5.72, 8.61], [5.28, 8.0, 9.06], [3.52, 9.92, 8.88], [-1.81, 4.24, 10.51], [5.4, 6.58, 10.94], [3.53, 8.77, 11.15], [-3.51, 5.43, 12.43], [-1.9, 3.28, 12.76], [5.51, 7.63, 13.23], [3.68, 9.11, 14.89], [-1.67, 4.75, 14.68], [3.7, 6.63, 14.82], [-0.22, 0.73, 17.25], [-1.59, 2.78, 16.49], [-2.31, 6.08, 17.13], [0.75, 10.92, 28.93], [-1.62, 10.92, 27.69], [0.75, 10.92, 26.43], [-1.62, 10.92, 25.14], [0.74, 10.92, 23.85], [-1.61, 10.92, 22.57], [0.75, 10.91, 21.27], [-1.65, 10.92, 20.03], [0.55, 10.81, 18.79], [-3.98, 6.44, 28.93], [-6.35, 6.44, 27.69], [-3.98, 6.44, 26.43], [-6.35, 6.44, 25.14], [-3.99, 6.44, 23.85], [-6.34, 6.45, 22.56], [-3.97, 6.44, 21.29], [-6.34, 6.44, 20.03], [-3.88, 6.51, 18.84], [-1.62, 8.68, 28.93], [-3.99, 8.68, 27.69], [-1.62, 8.68, 26.43], [-3.99, 8.68, 25.14], [-1.62, 8.68, 23.85], [-3.98, 8.68, 22.58], [-1.6, 8.68, 21.29], [-3.95, 8.69, 20.05], [-1.69, 8.69, 18.78], [3.11, 8.68, 28.93], [0.74, 8.68, 27.69], [3.11, 8.68, 26.43], [0.74, 8.68, 25.14], [3.11, 8.68, 23.85], [0.75, 8.67, 22.56], [3.11, 8.68, 21.27], [0.72, 8.66, 20.02], [3.18, 8.72, 18.79], [-1.62, 4.2, 28.93], [-3.99, 4.21, 27.69], [-1.62, 4.21, 26.43], [-3.99, 4.21, 25.14], [-1.62, 4.21, 23.85], [-3.98, 4.2, 22.56], [-1.65, 4.21, 21.23], [-4.01, 4.19, 20.01], [-1.62, 4.21, 18.65], [0.75, 6.44, 28.93], [-1.62, 6.44, 27.69], [0.75, 6.44, 26.43], [-1.62, 6.44, 25.14], [0.74, 6.44, 23.85], [-1.61, 6.44, 22.57], [0.73, 6.44, 21.24], [-1.62, 6.44, 20.05], [0.95, 6.44, 18.65], [5.48, 6.44, 28.93], [3.11, 6.44, 27.69], [5.48, 6.44, 26.43], [3.11, 6.44, 25.14], [5.48, 6.44, 23.85], [3.1, 6.45, 22.56], [5.5, 6.45, 21.29], [3.14, 6.44, 20.01], [5.53, 6.45, 18.83], [0.75, 1.97, 28.93], [-1.62, 1.97, 27.69], [0.75, 1.97, 26.43], [-1.62, 1.97, 25.14], [0.74, 1.97, 23.85], [-1.62, 1.98, 22.56], [0.74, 1.97, 21.25], [-1.6, 1.98, 20.0], [1.0, 2.04, 18.71], [3.11, 4.2, 28.93], [0.74, 4.21, 27.69], [3.11, 4.21, 26.43], [0.74, 4.21, 25.14], [3.11, 4.21, 23.85], [0.73, 4.21, 22.55], [3.1, 4.22, 21.29], [0.73, 4.21, 19.96], [3.06, 4.15, 18.81]], "relaxed_positions_A": [[-3.58, 8.22, 6.93], [5.29, 6.39, 6.91], [-1.81, 10.53, 7.27], [3.51, 5.72, 8.61], [-1.81, 8.0, 9.06], [-3.58, 9.92, 8.88], [-1.81, 10.95, 10.51], [-1.7, 6.58, 10.94], [-3.57, 8.77, 11.15], [3.58, 5.51, 12.38], [-1.79, 10.0, 12.74], [-1.83, 7.57, 13.18], [-3.57, 9.26, 14.56], [-1.72, 11.64, 14.61], [-3.54, 6.65, 14.9], [-0.18, 7.94, 17.26], [-1.85, 9.78, 16.29], [4.4, 5.24, 17.26], [-0.04, 1.51, 6.93], [1.74, 6.39, 6.91], [1.74, 3.82, 7.27], [-0.04, 5.72, 8.61], [-5.36, 8.0, 9.06], [-0.03, 3.21, 8.88], [1.74, 4.24, 10.51], [-5.24, 6.58, 10.94], [-0.02, 2.06, 11.15], [-0.01, 5.47, 12.39], [1.64, 3.27, 12.75], [-5.33, 7.55, 13.19], [0.21, 2.46, 14.92], [1.77, 5.03, 14.55], [-7.02, 6.61, 14.86], [-4.08, 8.1, 17.1], [2.18, 3.58, 16.44], [0.12, 4.85, 16.92], [-0.04, 8.22, 6.93], [-5.36, 6.39, 6.91], [1.74, 10.53, 7.27], [-0.04, 12.43, 8.61], [1.74, 8.0, 9.06], [-0.03, 9.92, 8.88], [1.74, 10.95, 10.51], [1.85, 6.58, 10.94], [-0.02, 8.77, 11.15], [0.01, 12.17, 12.4], [1.73, 10.02, 12.75], [1.8, 7.64, 13.18], [-0.05, 9.18, 14.67], [1.81, 11.54, 14.68], [-0.09, 6.67, 14.81], [2.63, 7.34, 17.07], [1.67, 9.68, 16.39], [-5.3, 5.27, 17.4], [3.51, 8.22, 6.93], [-1.81, 6.39, 6.91], [-1.81, 3.82, 7.27], [-3.59, 5.72, 8.61], [5.28, 8.0, 9.06], [3.52, 9.92, 8.88], [-1.81, 4.24, 10.51], [5.4, 6.58, 10.94], [3.53, 8.77, 11.15], [-3.53, 5.42, 12.46], [-1.94, 3.32, 12.76], [5.43, 7.68, 13.2], [3.6, 9.11, 14.92], [-1.74, 4.74, 14.71], [3.64, 6.67, 14.78], [-0.13, 0.7, 17.23], [-1.65, 2.74, 16.49], [-2.4, 5.9, 17.18], [0.76, 10.92, 28.92], [-1.61, 10.92, 27.67], [0.76, 10.92, 26.42], [-1.61, 10.92, 25.12], [0.76, 10.92, 23.84], [-1.6, 10.92, 22.56], [0.76, 10.91, 21.23], [-1.66, 10.92, 19.98], [0.51, 10.75, 18.75], [-3.97, 6.44, 28.92], [-6.34, 6.45, 27.67], [-3.97, 6.45, 26.42], [-6.34, 6.45, 25.12], [-3.97, 6.45, 23.84], [-6.33, 6.45, 22.55], [-3.94, 6.44, 21.27], [-6.34, 6.45, 19.97], [-3.94, 6.51, 18.85], [-1.6, 8.68, 28.92], [-3.97, 8.68, 27.67], [-1.6, 8.68, 26.42], [-3.97, 8.68, 25.12], [-1.6, 8.68, 23.84], [-3.97, 8.69, 22.58], [-1.56, 8.69, 21.26], [-3.96, 8.7, 20.03], [-1.8, 8.73, 18.71], [3.13, 8.68, 28.92], [0.76, 8.68, 27.67], [3.13, 8.68, 26.42], [0.76, 8.68, 25.12], [3.13, 8.68, 23.84], [0.77, 8.68, 22.55], [3.1, 8.68, 21.24], [0.74, 8.66, 20.02], [3.24, 8.75, 18.77], [-1.6, 4.21, 28.92], [-3.97, 4.21, 27.67], [-1.6, 4.21, 26.42], [-3.97, 4.21, 25.12], [-1.6, 4.21, 23.84], [-3.97, 4.2, 22.54], [-1.65, 4.22, 21.22], [-3.95, 4.19, 19.96], [-1.56, 4.17, 18.63], [0.76, 6.44, 28.92], [-1.61, 6.45, 27.67], [0.76, 6.45, 26.42], [-1.61, 6.45, 25.12], [0.76, 6.45, 23.84], [-1.59, 6.45, 22.55], [0.75, 6.43, 21.21], [-1.57, 6.47, 19.98], [0.95, 6.37, 18.61], [5.49, 6.44, 28.92], [3.12, 6.45, 27.67], [5.49, 6.45, 26.42], [3.13, 6.45, 25.12], [5.49, 6.45, 23.84], [3.13, 6.46, 22.55], [5.51, 6.46, 21.26], [3.17, 6.44, 19.93], [5.55, 6.47, 18.79], [0.76, 1.97, 28.92], [-1.61, 1.97, 27.67], [0.76, 1.97, 26.42], [-1.61, 1.97, 25.12], [0.76, 1.97, 23.84], [-1.61, 1.98, 22.54], [0.76, 1.96, 21.23], [-1.56, 1.98, 19.97], [1.06, 2.04, 18.65], [3.13, 4.21, 28.92], [0.76, 4.21, 27.67], [3.13, 4.21, 26.42], [0.76, 4.21, 25.12], [3.13, 4.21, 23.84], [0.74, 4.21, 22.55], [3.1, 4.23, 21.27], [0.73, 4.2, 19.9], [3.02, 4.14, 18.76]], "largest_force_eV_per_A": 0.101}, "notes_on_the_results": {"warnings": ["The joined cell has rearranged, moving an atom of Pt in Pt₂Ge by 1.9 Å, and another search could end elsewhere."]}, "run_times": ["structure search with the learned potential PET-MAD and D3 (153 atoms): 328 s on 16 vCPUs (AMD EPYC).", "r²SCAN+rVV10 relaxation of a slab in our DFT code, 3 runs (72 to 153 atoms): 89 to 1,449 s each on 16 vCPUs (Intel Xeon).", "r²SCAN+rVV10 single point of a slab in our DFT code, 3 runs (72 to 153 atoms): 68 to 644 s each on 16 vCPUs (Intel Xeon)."]}